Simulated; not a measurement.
{"formula": "LaV3O9", "space_group": "C222_1", "property": "lattice thermal conductivity", "of": {"temperature_K": 600}, "method": {"name": "the phonons' Boltzmann equation with three-phonon, four-phonon and isotope scattering, and wave-like tunnelling between branches, on forces from r²SCAN", "program": "The DFT code, phono3py 4.13 and FourPhonon 1.3, with our own scripts for the force constants", "known_error": "In our tests near 300 K, some in PBEsol, crystals that were too anharmonic for this method or had imaginary modes came out at 0.3 to 4 times the measured value."}, "notes": ["The crystal is taken as perfectly ordered, and any mixing of its elements on one kind of site, as in a solid solution, would usually lower the conductivity, and greatly if their masses differ widely.", "An element's sites are numbered in the order in which the structure lists them.", "Wavevectors q are in the reciprocal axes of the conventional cell. After ≡ comes the shortest equivalent one.", "The remaining notes are on the crystal's structure and ground state.", "In our tests on thirteen oxides of pentavalent V, the gap in r²SCAN was from 13% narrower than the measured one to 30% wider, and more often wider."], "caution": "Some of these results are doubtful; see the notes after them.", "structure": {"cell": {"a": 9.054, "b": 11.967, "c": 7.758}, "sites": [["La", "4a", 0.1125, 0, 0], ["V", "4a", 0.7482, 0, 0], ["V", "8c", 0.02, 0.3226, 0.4645], ["O", "4b", 0, 0.3672, 0.25], ["O", "8c", 0.0053, 0.186, 0.4776], ["O", "8c", 0.1349, 0.3883, 0.9361], ["O", "8c", 0.1414, 0.0221, 0.6696], ["O", "8c", 0.1799, 0.3704, 0.537]], "relaxed_in": "r²SCAN", "starting_structure": "a calculated one from the Alexandria database"}, "values": {"conductivity_W_per_m_K": null}, "ground_state": {"method": "r²SCAN", "program": "dft", "energy_above_hull_meV_per_atom": 34, "magnetic_order": "none"}, "notes_on_the_results": {"notes": ["The conductivity isn't settled, since at 600 K the calculated widths of its phonons are on average 39.7% of their frequencies, counting none as over 100%, and we trust this perturbation theory only up to 8%. Without four-phonon scattering, whose calculated rates are unsure once they are so high, the mean width would be 12.0%. The fitted force constants give no imaginary phonon.", "The solution itself came to 1.14 W/(m K), as a mean over directions. That and the figures below may be far off, and count as no values. In our tests, crystals that were too anharmonic mostly came out at 0.4 to 0.9 times their measured conductivities, but CuI at 4 times. The force constants were fitted to the forces in 70 randomly displaced supercells, with Born charges found by perturbation theory with r²SCAN.", "By direction, the solution came to 1.22 W/(m K) along a, 1.19 along b and 1.00 along c.", "The heat capacity is 2.31 MJ/(m³ K). In displacements as large as classical thermal motion's, the cubic forces are 22% of the harmonic ones. The strongest bonds set that figure, which says little of a loosely held atom. Over all the modes, most of which carry little heat, the phonons' widths are on average 39.7% of their frequencies, and would be 12.0% without four-phonon scattering. Four-phonon collisions make 65% of the scattering of those that carry the heat.", "Half of the heat is carried by phonons below 231 cm⁻¹, and nine tenths below 951, in a spectrum that reaches 1044 and whose widest gap runs from 414 to 520. Half is carried by free paths of over 0.12 nm, in modes that hold 8.4% of the heat capacity. Half is carried by phonons that are faster than 1.3 km/s, and half by those that live longer than 0.10 ps. These medians follow whichever modes still carry the heat, so more scattering can raise them.", "By frequency, in steps of 200 cm⁻¹ from zero, the shares of the heat are 45, 24, 2, 9, 13 and 6%. By branch, counted from the lowest at each wavevector, the first 6 carry 9, 3, 2, 4, 1 and 1%, and the other 72 together 80%.", "These are the 8 modes with the largest shares of the heat on this mesh of 210 wavevectors, each with its number of equivalent wavevectors, its frequency, speed and lifetime, and their joint share: branch 1 at q = (0, 1/3, 0), ×2, 11 cm⁻¹, 3.4 km/s, 0.48 ps, 2.6%; branch 1 at q = (0, 0, 1/7), ×2, 8 cm⁻¹, 1.4 km/s, 4.6 ps, 2.4%; branch 2 at q = (0, 0, 1/7), ×2, 13 cm⁻¹, 2.1 km/s, 1.6 ps, 1.9%; branch 4 at q = (0, 0, 1/7), ×2, 29 cm⁻¹, 3.5 km/s, 0.41 ps, 1.4%; branch 1 at q = (1/5, 0, 0), ×2, 11 cm⁻¹, 2.0 km/s, 0.72 ps, 1.0%; branch 1 at q = (1/5, 0, 1/7), ×4, 16 cm⁻¹, 2.0 km/s, 0.40 ps, 1.0%; branch 4 at q = (0, 1/3, 0), ×2, 38 cm⁻¹, 3.1 km/s, 0.15 ps, 0.8%; branch 78 at q = (0, 1/3, 1/7), ×4, 1025 cm⁻¹, 4.1 km/s, 0.14 ps, 0.7%. The modes nearest Γ also stand for the longer waves that the mesh misses, so their shares, and those of the lowest frequencies, depend on the mesh. The four-phonon rates are sampled at random, so the lifetime and share of a mode that is scattered mostly that way can be far off.", "It would be 18% higher without four-phonon scattering, the same with one isotope of each element, and the same by relaxation times, which treat every collision as resisting the flow. Tunnelling between modes gives 96% of it, or 1.1 W/(m K), which is left out of the shares of the heat above. In grains of 100 nm, whose walls scatter every phonon, it is 1.14 W/(m K), or 100% as much. That includes 1.1 W/(m K) of tunnelling, which was calculated again with the walls' scattering added to the modes' widths. Of the heat in those grains, tunnelling aside, half is carried below 234 cm⁻¹ and nine tenths below 951, and the lowest three branches carry 14%. With tunnelling, the conductivity within such a grain is 1.22 W/(m K) along a, 1.19 along b and 1.00 along c. Tunnelling isn't calculated again for the mean values without four-phonon scattering and with one isotope of each element, but is held at 1.1 W/(m K).", "By the fitted force constants, the lowest optical mode at Γ is 22 cm⁻¹, moving the atoms mostly along b, with 54% of its kinetic energy on O (28% on O3 and 15% on O2) and 39% on V (25% on V1 and 14% on V2); and the lowest mode of the waves that double the cell, at the zone-boundary point q = (1, 0, 0) ≡ (0, 1, 0), is 20 cm⁻¹, with 51% of its kinetic energy on O (18% on O2 and 16% on O3) and 41% on V (30% on V2 and 11% on V1). Under 40 cm⁻¹ the fit can be off by tens of cm⁻¹, and can hide a weak instability. A mode can be low because its atoms are heavy, so these shares needn't show which atom is held most loosely.", "At 600 K its phonons are strongly damped. Heat then also shifts their frequencies, which is left out, and can change the value by a third or more. The widths and the four-phonon share may be too high, and the conductivity too low, since the crystal has stiff bonds, with phonons up to 1044 cm⁻¹, and where such bonds swing, as in a molecular ion, this method can overstate four-phonon scattering.", "A separate calculation of its harmonic spectrum, by frozen waves, found no imaginary mode at its own wavevectors.", "The remaining notes are on the crystal's structure and ground state.", "Another structure of this formula, one from the Materials Project in space group P2_1/m, lies 19 meV per atom below the crystal."]}, "run_times": {"this_property": ["Drawing of randomly displaced supercells: 3 s on 4 vCPUs (AMD EPYC).", "r²SCAN single point, 72 runs: from 7 s (78 atoms, 4 k-points) to 63 s (130 atoms, 4 k-points) on 16 vCPUs, summing to 20 min.", "r²SCAN single point, 2 runs (104 atoms, 1 k-point): 22 to 23 s each on 4 vCPUs (AMD EPYC).", "r²SCAN DFPT permittivity and Born charges with their ground state (26 atoms, 3×3×3 k-mesh, further k-points of its own for the field's response): 24 s on 16 vCPUs (AMD EPYC).", "phono3py and FourPhonon, phonon Boltzmann transport with three-phonon scattering and randomly sampled four-phonon processes, after a fit of force constants to given forces (26 atoms, 210 three-phonon q-points): 7.4 min on 16 vCPUs (AMD EPYC).", "Together these used 7.6 vCPU-hours."]}}